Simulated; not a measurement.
{"property": "adsorption energy", "adsorbate": "EtOH", "adsorbate_name": "ethanol", "adsorbate_formula": "C2H6O", "surface": "bare tetragonal W₂N(001), of the β-Mo₂N type", "series": ["Adsorption of water and the alcohols, ROH, on bare tetragonal W₂N(001), of the β-Mo₂N type, changing the group R", "Adsorption of EtOH on the bare (100) faces of cubic nitrides and carbides, changing the compound"], "definition": "The energy of the slab with one adsorbate, less those of the relaxed clean slab and the free adsorbate, so that a negative one means binding. It has no zero-point, thermal or spin–orbit term.", "method": "Plane-wave PAW DFT, with a dipole correction and Gaussian smearing of 0.2 eV, extrapolated to none. r²SCAN+rVV10 relaxed the slabs at a cutoff of 570 eV with a shifted 2×2 mesh, and their energies are single points with a Γ-centred 3×3 mesh. rev-vdW-DF2 and vdW-DF2 each relaxed the lowest structure and its references again, with no search of its own (so a looser form may be lower in it) and with the slab scaled to its own lattice, at 510 eV (570 for vdW-DF2). The free adsorbate is in a box, at Γ with 0.01 eV of smearing, relaxed from a conformer that the learned potential OrbMol chose. The DFT code's cutoffs are the middle of a smooth edge, and its single points have its search for lower electronic states. The slab's runs have no spin.", "slab": "The slab was cut from the bulk crystal, with 4 atomic layers. The lowest 2 are held at the bulk's places. The best arrangements from annealing with the learned potential PET-MAD-S were at most 0.01 eV lower in DFT. Its cell has 64 W and 32 N, and one adsorbate on one side, which is 0.68 per nm².", "search": "The learned potential PET-MAD with D3 and another learned potential proposed poses from 240 starts and 48 further moves. DFT took a few steps in 10 trials, and went on to relax 4. The search was for the whole molecule, and didn't look for its reactions, whose products may lie much lower. Starts were put in contact, so a barrier may lie between the gas and a structure here.", "known_errors": "Against 5 measured energies of small molecules on RuO₂, IrO₂ and TiN, r²SCAN+rVV10 failed our check. It missed them by 0.47 eV on average (41% of their mean), mostly binding too strongly. The other methods' errors in the energies were 31% in rev-vdW-DF2, 17% in vdW-DF2 and 36% in RPBE. Against the RPA on its own structures, on Cu, Ru, Mo and TiN, r²SCAN+rVV10 bound molecules more strongly by 0.42 eV on average (44%, in 38 cases), and atoms and radicals by 0.45 eV (12%, in 17). rev-vdW-DF2 did so by 21% and 13%. In 70 random cases, two searches that were at least as thorough as this one differed by over 0.05 eV in five (by up to 1.2 eV, or about 50%), and in a sixth only one of them found a minimum with the molecule whole. So a lower structure is missed in a few per cent or more. In 25 cases, 1.3 to 2 times the area moved the energy by 0.02 eV on average (1%), and 0.19 at most. On ten metallic faces two more held layers moved CO's and O's energies by 0.06 eV on average (2%), and by 0.13 at most.", "notes": ["This ordered crystal is a model of the cubic phase, whose N atoms are disordered.", "The energies here count from a higher, metastable form."], "adsorption_energy_eV": {"r²SCAN+rVV10": -1.33, "rev-vdW-DF2": -1.19, "vdW-DF2": -1.03}, "agreement": "The 3 functionals agree on the sign. They span 0.30 eV, or 23% of r²SCAN+rVV10's value.", "log10_of_the_desorption_rate_per_s": {"about": "Only an estimate, which takes the binding energy for the barrier. Its prefactor of 1e16 per second is assumed, and could be off by two or three powers of ten. Each 0.1 eV of error in the energy is about another, and r²SCAN+rVV10 mostly binds too strongly, so the true rate is probably higher, and may lie outside the range. A reaction may come first.", "150 °C": {"r²SCAN+rVV10": 0, "range_over_the_functionals": [0, 4]}, "300 °C": {"r²SCAN+rVV10": 4, "range_over_the_functionals": [4, 7]}}, "in_r²SCAN+rVV10": {"geometry": {"about": "A bond here is a distance within 0.4 Å of the sum of two covalent radii, or 0.3 Å with H.", "binding": "Its O is bonded to 1 W of the surface.", "bonds_to_the_surface": {"adsorbate O (which had bonds to 1 C and 1 H) to surface W (which had 3 N among its neighbours)": {"ang": [2.2], "bond_index_ICOBI": [0.34]}}, "height_of_its_lowest_O_over_the_outermost_N_and_W_ang": 2.1, "its_most_changed_bonds_free_and_adsorbed_ang": {"C–O": [[1.426, 1.455]]}, "angles_free_and_adsorbed_deg": {"at its bonded O": [[108.3], [110.8]]}, "largest_move_in_the_slab_but_for_H_ang": {"N": 0.06}, "shortest_distance_to_its_periodic_images_ang": 9.25}, "parts_of_the_energy_eV": {"straining_the_slab": 0.07, "straining_the_adsorbate": 0.04, "joining_the_two_in_those_shapes": -1.44}, "rVV10's_term_within_the_whole_eV": -0.33, "bader_charges_e": {"net_on_the_adsorbate's_atoms": -0.03, "at_its_closest_bonds_before_and_after": {"adsorbate O (which had bonds to 1 C and 1 H)": [-1.11, -1.17], "surface W (which had 3 N among its neighbours)": [1.0, 1.17]}}, "dipole_of_the_free_adsorbate_debye": 1.54, "work_function_clean_and_covered_eV": [3.88, 3.26], "d_band_centre_of_the_clean_site_from_the_fermi_level_eV": {"W": -0.34}, "structure": {"about": "In Å, from the slab's nearest atom, with z along the outward normal.", "cell_ang": [[12.103, 0.0, 0.0], [0.0, 12.103, 0.0], [0.0, 0.0, 27.0]], "adsorbate": ["C 2.06 0.07 3.36", "C 0.73 -0.61 3.16", "O -0.11 0.09 2.20", "H 1.94 1.11 3.69", "H 2.65 0.08 2.43", "H 2.64 -0.47 4.11", "H 0.85 -1.61 2.73", "H 0.16 -0.68 4.09", "H -0.25 1.01 2.46"], "nearest_atoms_of_the_slab": ["W 0.00 0.00 0.00", "W 3.04 0.02 -0.14", "N 1.53 1.53 0.18", "N -1.53 -1.53 0.18", "N 4.54 -1.51 0.23", "W 0.01 3.05 -0.14", "W -0.01 -3.04 -0.14", "W -3.04 -0.01 -0.14", "W 3.02 -3.02 -0.04", "W 3.06 3.07 -0.04"]}}, "as_the_other_functionals_relaxed_it": {"rev-vdW-DF2": {"lattice_longer_by_percent": 0.4, "bond_from_its_O_to_W_ang": 2.2}, "vdW-DF2": {"lattice_longer_by_percent": 2.9, "bond_from_its_O_to_W_ang": 2.27, "note": "Relaxed again without the adsorbate, its slab ended 0.08 eV below its first form in this functional, and its energies count from that lower one."}}, "orbital_levels_from_the_vacuum_eV": {"about": "An empty level within 1.2 eV of the vacuum is left out.", "r²SCAN+rVV10": {"free_adsorbate": {"highest_filled": -6.51}}}, "runs_below": "They are those on the slab with its adsorbate, and any that ran out of memory. The references' had like inputs, and are left out with their warnings. The first steps were stopped after six on purpose, which the DFT code can call a failure.", "run_times": ["relaxations with a learned potential, and not DFT (105 atoms): 20 s on one shared H100.", "search for poses with the learned potential PET-MAD-S 1.6.0 and D3 (105 atoms): 1,558 s on 16 vCPUs (Intel Xeon).", "r²SCAN+rVV10 first steps from several poses in the DFT code, 3 runs (105 atoms): 667 to 1,808 s each on 8 vCPUs (AMD EPYC, Intel Xeon).", "r²SCAN+rVV10 relaxation, 4 runs (105 atoms): 571 to 2,251 s each on 8 vCPUs (AMD EPYC, Intel Xeon).", "r²SCAN+rVV10 single point, 3 runs (105 atoms): 273 to 1,123 s each on 16 vCPUs (AMD EPYC, Intel Xeon).", "rev-vdW-DF2 relaxation (105 atoms): 367 s on 8 vCPUs (Intel Xeon).", "rev-vdW-DF2 single point (105 atoms): 97 s on 16 vCPUs (AMD EPYC).", "vdW-DF2 relaxation (105 atoms): 1,601 s on 8 vCPUs (Intel Xeon).", "vdW-DF2 single point (105 atoms): 239 s on 16 vCPUs (Intel Xeon)."]}